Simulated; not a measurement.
{"formula": "C6H7N2NaO6", "space_group": "P-1", "property": "electric field gradients and quadrupole couplings", "method": {"name": "r²SCAN+rVV10", "program": "dft", "known_error": "In our tests on 74 crystals, 83 quadrupole couplings of various elements lay typically 10% from the measured ones, and within 25% four times in five, though small ones can be far off."}, "notes": ["The gradients are for atoms at rest. Vzz is the tensor's principal value of largest size. A coupling is the size of eQVzz/h, for the isotope's tabulated quadrupole moment Q (Stone, IAEA, INDC(NDS)-0833, 2021). A site's number counts its element's sites in the structure's order.", "Our tests had no ²H, and no ¹⁴N in a molecule. Where water or a CH₃, NH₃ or NH₄ group turns, a measured coupling is an average, and can be far smaller.", "The remaining notes are on the crystal's structure and ground state.", "The gap in r²SCAN+rVV10 is typically 20 to 30% too narrow, by our tests."], "caution": "Some of these results are doubtful; see the notes after them.", "structure": {"cell": {"a": 7.494, "b": 7.701, "c": 8.247, "alpha": 70.65, "beta": 71.71, "gamma": 85.95}, "sites": [["Na", "2i", 0.2235, 0.0246, 0.359], ["C", "2i", 0.1444, 0.6463, 0.2567], ["C", "2i", 0.2686, 0.3417, 0.9286], ["C", "2i", 0.3555, 0.6472, 0.1824], ["C", "2i", 0.3594, 0.8769, 0.8796], ["C", "2i", 0.3714, 0.4624, 0.7619], ["C", "2i", 0.4583, 0.7625, 0.0117], ["O", "2i", 0.0443, 0.5131, 0.2893], ["O", "2i", 0.0667, 0.8393, 0.6474], ["O", "2i", 0.0856, 0.7955, 0.2955], ["O", "2i", 0.1911, 0.8306, 0.9166], ["O", "2i", 0.257, 0.2024, 0.54], ["O", "2i", 0.4547, 1.0041, 0.7442], ["N", "2i", 0.3541, 0.2324, 0.042], ["N", "2i", 0.441, 0.5324, 0.2934], ["H", "2i", 0.0605, 0.2114, 0.6416], ["H", "2i", 0.024, 0.7129, 0.6787], ["H", "2i", 0.1091, 0.8443, 0.7478], ["H", "2i", 0.1162, 0.3338, 0.9702], ["H", "2i", 0.3189, 0.3248, 0.4689], ["H", "2i", 0.3021, 0.5557, 0.6718], ["H", "2i", 0.3339, 0.1301, 0.618]], "relaxed_in": "r²SCAN+rVV10", "starting_structure": "a measured one from the Crystallography Open Database"}, "values": {"sites": {"Na": {"Vzz_1e21_V_per_m2": -0.99, "asymmetry": 0.83, "Vzz_axis": "at 31° to its shortest bond (to O)", "isotope": "23Na", "quadrupole_coupling_size_MHz": 2.49, "highest_NQR_line_MHz": 1.38}, "C1": {"Vzz_1e21_V_per_m2": 3.64, "asymmetry": 0.6}, "C2": {"Vzz_1e21_V_per_m2": 3.36, "asymmetry": 0.65}, "C3": {"Vzz_1e21_V_per_m2": 2.62, "asymmetry": 0.53}, "C4": {"Vzz_1e21_V_per_m2": 3.42, "asymmetry": 0.13}, "C5": {"Vzz_1e21_V_per_m2": 3.31, "asymmetry": 0.69}, "C6": {"Vzz_1e21_V_per_m2": 2.66, "asymmetry": 0.52}, "O1": {"Vzz_1e21_V_per_m2": -14.1, "asymmetry": 0.25, "isotope": "17O", "quadrupole_coupling_size_MHz": 8.74, "highest_NQR_line_MHz": 2.59}, "O2": {"Vzz_1e21_V_per_m2": -12.7, "asymmetry": 0.9, "isotope": "17O", "quadrupole_coupling_size_MHz": 7.84, "highest_NQR_line_MHz": 2.11}, "O3": {"Vzz_1e21_V_per_m2": 11.9, "asymmetry": 0.09, "isotope": "17O", "quadrupole_coupling_size_MHz": 7.36, "highest_NQR_line_MHz": 2.2}, "O4": {"Vzz_1e21_V_per_m2": -12.8, "asymmetry": 0.43, "isotope": "17O", "quadrupole_coupling_size_MHz": 7.9, "highest_NQR_line_MHz": 2.29}, "O5": {"Vzz_1e21_V_per_m2": -11.4, "asymmetry": 0.84, "isotope": "17O", "quadrupole_coupling_size_MHz": 7.08, "highest_NQR_line_MHz": 1.92}, "O6": {"Vzz_1e21_V_per_m2": -12.0, "asymmetry": 0.66, "isotope": "17O", "quadrupole_coupling_size_MHz": 7.44, "highest_NQR_line_MHz": 2.08}, "N1": {"Vzz_1e21_V_per_m2": -10.3, "asymmetry": 0.47, "isotope": "14N", "quadrupole_coupling_size_MHz": 5.11, "highest_NQR_line_MHz": 4.44}, "N2": {"Vzz_1e21_V_per_m2": -9.54, "asymmetry": 0.39, "isotope": "14N", "quadrupole_coupling_size_MHz": 4.71, "highest_NQR_line_MHz": 3.99}, "H1": {"Vzz_1e21_V_per_m2": 1.44, "asymmetry": 0.18, "isotope": "2H", "quadrupole_coupling_size_MHz": 0.1, "highest_NQR_line_MHz": 0.079}, "H2": {"Vzz_1e21_V_per_m2": 3.79, "asymmetry": 0.11, "isotope": "2H", "quadrupole_coupling_size_MHz": 0.262, "highest_NQR_line_MHz": 0.204}, "H3": {"Vzz_1e21_V_per_m2": 3.08, "asymmetry": 0.14, "isotope": "2H", "quadrupole_coupling_size_MHz": 0.213, "highest_NQR_line_MHz": 0.167}, "H4": {"Vzz_1e21_V_per_m2": 2.73, "asymmetry": 0.07, "isotope": "2H", "quadrupole_coupling_size_MHz": 0.189, "highest_NQR_line_MHz": 0.145}, "H5": {"Vzz_1e21_V_per_m2": 3.19, "asymmetry": 0.11, "isotope": "2H", "quadrupole_coupling_size_MHz": 0.221, "highest_NQR_line_MHz": 0.172}, "H6": {"Vzz_1e21_V_per_m2": 2.78, "asymmetry": 0.07, "isotope": "2H", "quadrupole_coupling_size_MHz": 0.192, "highest_NQR_line_MHz": 0.147}, "H7": {"Vzz_1e21_V_per_m2": 2.57, "asymmetry": 0.15, "isotope": "2H", "quadrupole_coupling_size_MHz": 0.178, "highest_NQR_line_MHz": 0.14}}}, "ground_state": {"method": "r²SCAN+rVV10", "program": "dft", "energy_above_hull_meV_per_atom": 170, "magnetic_order": "none"}, "notes_on_the_results": {"notes": ["Where the asymmetry is near 1, Vzz's sign and axis say little.", "The remaining notes are on the crystal's structure and ground state.", "Its volume ends 5% smaller than in the measured structure from which it began. The calculation leaves out thermal and zero-point expansion."]}, "run_times": {"this_property": ["r²SCAN+rVV10 single point with electric field gradients (44 atoms, 96 k-points): 18 s on 16 vCPUs (AMD EPYC)."]}}